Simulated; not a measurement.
{"material": "amorphous Si₀.₆Pr₀.₄O₁.₈ on GaN", "family": "amorphous insulators on GaN and silicon carbide", "design": {"channel": "GaN", "host": "Si", "guest": "Pr", "share": 0.4, "nitrogen": 0}, "what": "one periodic stack of amorphous Si₀.₆Pr₀.₄O₁.₈ and GaN(0001), with two interfaces", "formula": "Ga120Pr16H18N120O81Si24", "method": "Quenched from the melt with the learned potential PET-MAD, and partly relaxed in r²SCAN (our DFT code) with the channel's inner planes held. The barriers use this stack's line-up, HSE06 edges for the channel, and dielectric-dependent PBE0 edges for the vibrating glass. The channel is two mirrored halves, whose backs are capped with hydrogen and face each other across a gap.", "check_against_measurements": {"summary": "Barriers for holes were compared with 18 photoemission values from three groups, mostly of simple oxides on GaN. A change of insulator within one group's values was 0.63 eV off, against 1.03 eV for predicting no change, but among the metal oxides alone it was hardly better than predicting no change. Barriers for electrons failed the same check (1.6 eV off, no better than no change), and oxynitrides, the interface's own dipole and the other properties are unchecked.", "properties": {"barrier for holes": {"bar": "missed, with an error in a change of 0.63 eV, where 0.5 was allowed and predicting no change gives 1.03", "least_change_taken_as_resolved": "0.65 eV"}}, "failed": {"barrier for electrons": "an error in a change of 1.63 eV, against a bar of 0.50 and 1.60 for predicting no change"}}, "known_limit": "Against 12 measured cases on GaN and SiC, ten of this method's conduction edges were within about 0.8 eV, as often high as low. MgO's was about 3 eV too low, and that of an oxide of Al and Ti 1.5 eV too high. So a change in the barrier for electrons between insulators was no better than predicting none. Where our DFT code holds a lanthanide's 4f shell in the core, it uses pslibrary's PAW files with an added f projector. That projector was set by agreement with VASP, so a repeat in VASP isn't wholly independent.", "caveats": ["The learned potential treated Pr as La. DFT has Pr with its 4f shell in the core, so the edges leave out any 4f levels.", "By our own rule, a cell is partly crystallised if its cations' strongest Bragg peak is over half a perfect crystal's. Glassy ones have 0.15 to 0.4 of it, and some lie between.", "The hybrid's gaps of these glasses can miss those of real films by about 2 eV either way. Silica's is 9.9 eV against a measured 8.9 (Afanas'ev and Stesmans, 2000), and MgO's barriers on GaN are 2.3 eV for holes and 0.1 for electrons, against a measured 1.2 and 2.8 (Supardan and colleagues, 2019)."], "against_photoemission": "This very pair wasn't compared. In the check's SiO₂ on GaN, the barrier for holes is within 0.1 eV of the median of 2 series of measurements (whose values span 1.2 eV). This design may miss by another amount.", "quench_ps": 13.8, "partly_crystallised": false, "strongest_bragg_peak_of_the_cations": 0.243, "barriers_ev": {"electrons": 2.764, "holes": 1.278}, "r2scan_gap_at_one_k_point_ev": 2.093, "largest_force_left_ev_angstrom": 0.14, "structure_from_learned_potential": {"lattice_angstrom": [[9.567, 5.524, 0.0], [-9.567, 5.524, 0.0], [0.0, 0.0, 47.138]], "sites_fractional": [["Ga", 0.9965, 0.5045, 0.5954], ["Ga", 0.168, 0.8336, 0.5968], ["Ga", 0.0023, 0.0001, 0.5931], ["Ga", 0.1624, 0.3341, 0.5972], ["Ga", 0.3287, 0.6616, 0.5981], ["Ga", 0.3311, 0.1738, 0.5919], ["Ga", 0.5025, 0.5032, 0.5967], ["Ga", 0.6668, 0.8304, 0.5937], ["Ga", 0.4979, 0.0027, 0.5919], ["Ga", 0.6654, 0.3376, 0.5951], ["Ga", 0.8354, 0.6676, 0.5937], ["Ga", 0.8317, 0.1603, 0.5939], ["N", 0.1685, 0.6685, 0.5824], ["N", 0.3318, 0.0017, 0.5818], ["N", 0.1631, 0.1699, 0.5807], ["N", 0.334, 0.5003, 0.5831], ["N", 0.4988, 0.8338, 0.5839], ["N", 0.5021, 0.3395, 0.5804], ["N", 0.6673, 0.6678, 0.5807], ["N", 0.8309, 0.9955, 0.5801], ["N", 0.6658, 0.1674, 0.5824], ["N", 0.829, 0.4994, 0.5806], ["N", 0.0047, 0.8333, 0.5815], ["N", 0.9927, 0.3333, 0.5817], ["Ga", 0.1671, 0.6668, 0.5408], ["Ga", 0.3319, 0.9995, 0.5397], ["Ga", 0.1658, 0.168, 0.5397], ["Ga", 0.3335, 0.4996, 0.5412], ["Ga", 0.4993, 0.832, 0.5403], ["Ga", 0.5013, 0.3356, 0.5397], ["Ga", 0.6664, 0.666, 0.5397], ["Ga", 0.833, 0.9994, 0.5392], ["Ga", 0.6675, 0.1679, 0.5399], ["Ga", 0.833, 0.4997, 0.5398], ["Ga", 0.0009, 0.833, 0.54], ["Ga", 0.9997, 0.3339, 0.5405], ["N", 0.0, 0.5, 0.5265], ["N", 0.1667, 0.8333, 0.5265], ["N", 0.0, 0.0, 0.5265], ["N", 0.1667, 0.3333, 0.5265], ["N", 0.3333, 0.6667, 0.5265], ["N", 0.3333, 0.1667, 0.5265], ["N", 0.5, 0.5, 0.5265], ["N", 0.6667, 0.8333, 0.5265], ["N", 0.5, 0.0, 0.5265], ["N", 0.6667, 0.3333, 0.5265], ["N", 0.8333, 0.6667, 0.5265], ["N", 0.8333, 0.1667, 0.5265], ["Ga", 0.0, 0.5, 0.485], ["Ga", 0.1667, 0.8333, 0.485], ["Ga", 0.0, 0.0, 0.485], ["Ga", 0.1667, 0.3333, 0.485], ["Ga", 0.3333, 0.6667, 0.485], ["Ga", 0.3333, 0.1667, 0.485], ["Ga", 0.5, 0.5, 0.485], ["Ga", 0.6667, 0.8333, 0.485], ["Ga", 0.5, 0.0, 0.485], ["Ga", 0.6667, 0.3333, 0.485], ["Ga", 0.8333, 0.6667, 0.485], ["Ga", 0.8333, 0.1667, 0.485], ["N", 0.1667, 0.6667, 0.4714], ["N", 0.3333, 1.0, 0.4714], ["N", 0.1667, 0.1667, 0.4714], ["N", 0.3333, 0.5, 0.4714], ["N", 0.5, 0.8333, 0.4714], ["N", 0.5, 0.3333, 0.4714], ["N", 0.6667, 0.6667, 0.4714], ["N", 0.8333, 1.0, 0.4714], ["N", 0.6667, 0.1667, 0.4714], ["N", 0.8333, 0.5, 0.4714], ["N", 0.0, 0.8333, 0.4714], ["N", 1.0, 0.3333, 0.4714], ["Ga", 0.1667, 0.6667, 0.4299], ["Ga", 0.3333, 1.0, 0.4299], ["Ga", 0.1667, 0.1667, 0.4299], ["Ga", 0.3333, 0.5, 0.4299], ["Ga", 0.5, 0.8333, 0.4299], ["Ga", 0.5, 0.3333, 0.4299], ["Ga", 0.6667, 0.6667, 0.4299], ["Ga", 0.8333, 1.0, 0.4299], ["Ga", 0.6667, 0.1667, 0.4299], ["Ga", 0.8333, 0.5, 0.4299], ["Ga", 0.0, 0.8333, 0.4299], ["Ga", 1.0, 0.3333, 0.4299], ["N", 0.0, 0.5, 0.4163], ["N", 0.1667, 0.8333, 0.4163], ["N", 0.0, 0.0, 0.4163], ["N", 0.1667, 0.3333, 0.4163], ["N", 0.3333, 0.6667, 0.4163], ["N", 0.3333, 0.1667, 0.4163], ["N", 0.5, 0.5, 0.4163], ["N", 0.6667, 0.8333, 0.4163], ["N", 0.5, 0.0, 0.4163], ["N", 0.6667, 0.3333, 0.4163], ["N", 0.8333, 0.6667, 0.4163], ["N", 0.8333, 0.1667, 0.4163], ["Ga", 0.0, 0.5, 0.3748], ["Ga", 0.1667, 0.8333, 0.3748], ["Ga", 0.0, 0.0, 0.3748], ["Ga", 0.1667, 0.3333, 0.3748], ["Ga", 0.3333, 0.6667, 0.3748], ["Ga", 0.3333, 0.1667, 0.3748], ["Ga", 0.5, 0.5, 0.3748], ["Ga", 0.6667, 0.8333, 0.3748], ["Ga", 0.5, 0.0, 0.3748], ["Ga", 0.6667, 0.3333, 0.3748], ["Ga", 0.8333, 0.6667, 0.3748], ["Ga", 0.8333, 0.1667, 0.3748], ["N", 0.1667, 0.6667, 0.3613], ["N", 0.3333, 1.0, 0.3613], ["N", 0.1667, 0.1667, 0.3613], ["N", 0.3333, 0.5, 0.3613], ["N", 0.5, 0.8333, 0.3613], ["N", 0.5, 0.3333, 0.3613], ["N", 0.6667, 0.6667, 0.3613], ["N", 0.8333, 1.0, 0.3613], ["N", 0.6667, 0.1667, 0.3613], ["N", 0.8333, 0.5, 0.3613], ["N", 0.0, 0.8333, 0.3613], ["N", 1.0, 0.3333, 0.3613], ["H", 0.3333, 1.0, 0.3396], ["H", 0.1667, 0.1667, 0.3396], ["H", 0.3333, 0.5, 0.3396], ["H", 0.5, 0.8333, 0.3396], ["H", 0.6667, 0.6667, 0.3396], ["H", 0.6667, 0.1667, 0.3396], ["H", 0.8333, 0.5, 0.3396], ["H", 0.0, 0.8333, 0.3396], ["H", 1.0, 0.3333, 0.3396], ["Ga", 0.0089, 0.5016, 0.0009], ["Ga", 0.1687, 0.8358, 0.9959], ["Ga", 0.993, 0.9989, 0.9998], ["Ga", 0.1703, 0.3294, 0.0017], ["Ga", 0.334, 0.6628, 0.0015], ["Ga", 0.3381, 0.1699, 0.0005], ["Ga", 0.504, 0.4961, 0.001], ["Ga", 0.6624, 0.8256, 0.0039], ["Ga", 0.5021, 0.995, 1.0], ["Ga", 0.669, 0.3346, 0.999], ["Ga", 0.8349, 0.6683, 0.0001], ["Ga", 0.8361, 0.1715, 0.0002], ["N", 0.1701, 0.672, 0.0132], ["N", 0.3355, 0.9999, 0.0117], ["N", 0.1634, 0.1608, 0.0132], ["N", 0.3355, 0.4951, 0.0142], ["N", 0.4976, 0.8283, 0.0152], ["N", 0.5051, 0.3324, 0.0148], ["N", 0.6694, 0.664, 0.0156], ["N", 0.8285, 0.9995, 0.0135], ["N", 0.6675, 0.1654, 0.0129], ["N", 0.8406, 0.5032, 0.0127], ["N", 0.0025, 0.8366, 0.0121], ["N", 0.0047, 0.3328, 0.0143], ["Ga", 0.1671, 0.6683, 0.0548], ["Ga", 0.3331, 0.9993, 0.0541], ["Ga", 0.1663, 0.1657, 0.0552], ["Ga", 0.3341, 0.4995, 0.0555], ["Ga", 0.4993, 0.8329, 0.056], ["Ga", 0.5012, 0.3333, 0.0555], ["Ga", 0.6672, 0.6657, 0.0561], ["Ga", 0.8332, 0.0005, 0.0554], ["Ga", 0.6665, 0.1666, 0.0547], ["Ga", 0.8341, 0.5005, 0.0546], ["Ga", 0.0009, 0.8337, 0.0542], ["Ga", 0.0006, 0.3334, 0.0556], ["N", 0.0, 0.5, 0.0687], ["N", 0.1667, 0.8333, 0.0687], ["N", 0.0, 0.0, 0.0687], ["N", 0.1667, 0.3333, 0.0687], ["N", 0.3333, 0.6667, 0.0687], ["N", 0.3333, 0.1667, 0.0687], ["N", 0.5, 0.5, 0.0687], ["N", 0.6667, 0.8333, 0.0687], ["N", 0.5, 0.0, 0.0687], ["N", 0.6667, 0.3333, 0.0687], ["N", 0.8333, 0.6667, 0.0687], ["N", 0.8333, 0.1667, 0.0687], ["Ga", 0.0, 0.5, 0.1102], ["Ga", 0.1667, 0.8333, 0.1102], ["Ga", 0.0, 0.0, 0.1102], ["Ga", 0.1667, 0.3333, 0.1102], ["Ga", 0.3333, 0.6667, 0.1102], ["Ga", 0.3333, 0.1667, 0.1102], ["Ga", 0.5, 0.5, 0.1102], ["Ga", 0.6667, 0.8333, 0.1102], ["Ga", 0.5, 0.0, 0.1102], ["Ga", 0.6667, 0.3333, 0.1102], ["Ga", 0.8333, 0.6667, 0.1102], ["Ga", 0.8333, 0.1667, 0.1102], ["N", 0.1667, 0.6667, 0.1238], ["N", 0.3333, 1.0, 0.1238], ["N", 0.1667, 0.1667, 0.1238], ["N", 0.3333, 0.5, 0.1238], ["N", 0.5, 0.8333, 0.1238], ["N", 0.5, 0.3333, 0.1238], ["N", 0.6667, 0.6667, 0.1238], ["N", 0.8333, 1.0, 0.1238], ["N", 0.6667, 0.1667, 0.1238], ["N", 0.8333, 0.5, 0.1238], ["N", 0.0, 0.8333, 0.1238], ["N", 1.0, 0.3333, 0.1238], ["Ga", 0.1667, 0.6667, 0.1653], ["Ga", 0.3333, 1.0, 0.1653], ["Ga", 0.1667, 0.1667, 0.1653], ["Ga", 0.3333, 0.5, 0.1653], ["Ga", 0.5, 0.8333, 0.1653], ["Ga", 0.5, 0.3333, 0.1653], ["Ga", 0.6667, 0.6667, 0.1653], ["Ga", 0.8333, 1.0, 0.1653], ["Ga", 0.6667, 0.1667, 0.1653], ["Ga", 0.8333, 0.5, 0.1653], ["Ga", 0.0, 0.8333, 0.1653], ["Ga", 1.0, 0.3333, 0.1653], ["N", 0.0, 0.5, 0.1789], ["N", 0.1667, 0.8333, 0.1789], ["N", 0.0, 0.0, 0.1789], ["N", 0.1667, 0.3333, 0.1789], ["N", 0.3333, 0.6667, 0.1789], ["N", 0.3333, 0.1667, 0.1789], ["N", 0.5, 0.5, 0.1789], ["N", 0.6667, 0.8333, 0.1789], ["N", 0.5, 0.0, 0.1789], ["N", 0.6667, 0.3333, 0.1789], ["N", 0.8333, 0.6667, 0.1789], ["N", 0.8333, 0.1667, 0.1789], ["Ga", 0.0, 0.5, 0.2204], ["Ga", 0.1667, 0.8333, 0.2204], ["Ga", 0.0, 0.0, 0.2204], ["Ga", 0.1667, 0.3333, 0.2204], ["Ga", 0.3333, 0.6667, 0.2204], ["Ga", 0.3333, 0.1667, 0.2204], ["Ga", 0.5, 0.5, 0.2204], ["Ga", 0.6667, 0.8333, 0.2204], ["Ga", 0.5, 0.0, 0.2204], ["Ga", 0.6667, 0.3333, 0.2204], ["Ga", 0.8333, 0.6667, 0.2204], ["Ga", 0.8333, 0.1667, 0.2204], ["N", 0.1667, 0.6667, 0.234], ["N", 0.3333, 1.0, 0.234], ["N", 0.1667, 0.1667, 0.234], ["N", 0.3333, 0.5, 0.234], ["N", 0.5, 0.8333, 0.234], ["N", 0.5, 0.3333, 0.234], ["N", 0.6667, 0.6667, 0.234], ["N", 0.8333, 1.0, 0.234], ["N", 0.6667, 0.1667, 0.234], ["N", 0.8333, 0.5, 0.234], ["N", 0.0, 0.8333, 0.234], ["N", 1.0, 0.3333, 0.234], ["H", 0.3333, 1.0, 0.2556], ["H", 0.1667, 0.1667, 0.2556], ["H", 0.3333, 0.5, 0.2556], ["H", 0.5, 0.8333, 0.2556], ["H", 0.6667, 0.6667, 0.2556], ["H", 0.6667, 0.1667, 0.2556], ["H", 0.8333, 0.5, 0.2556], ["H", 0.0, 0.8333, 0.2556], ["H", 1.0, 0.3333, 0.2556], ["O", 0.4057, 0.6356, 0.688], ["O", 0.1368, 0.8829, 0.8302], ["O", 0.8242, 0.5555, 0.7502], ["Si", 0.3002, 0.6675, 0.6691], ["O", 0.6692, 0.3492, 0.893], ["O", 0.1915, 0.5087, 0.9152], ["Si", 0.4802, 0.2212, 0.646], ["Pr", 0.8583, 0.9298, 0.8309], ["O", 0.7029, 0.8252, 0.6366], ["Si", 0.4351, 0.6351, 0.7218], ["Si", 0.0005, 0.1153, 0.6963], ["O", 0.1543, 0.837, 0.957], ["Pr", 0.2398, 0.7509, 0.9122], ["Pr", 0.147, 0.0855, 0.7589], ["O", 0.1909, 0.3402, 0.9578], ["O", 0.3192, 0.3743, 0.7742], ["O", 0.7197, 0.9809, 0.9321], ["Pr", 0.8503, 0.3925, 0.9304], ["Si", 0.5127, 0.1538, 0.7606], ["Si", 0.4373, 0.3598, 0.7917], ["O", 0.2502, 0.0073, 0.6825], ["O", 0.808, 0.36, 0.8482], ["O", 0.354, 0.0255, 0.7558], ["Pr", 0.4878, 0.8843, 0.8413], ["O", 0.7274, 0.9484, 0.8705], ["Si", 0.1314, 0.7444, 0.8156], ["O", 0.9775, 0.635, 0.9078], ["O", 0.9892, 0.018, 0.7227], ["O", 0.5567, 0.5995, 0.7288], ["O", 0.3745, 0.3756, 0.9153], ["O", 0.6359, 0.3165, 0.6342], ["Si", 0.7225, 0.0875, 0.7839], ["O", 0.847, 0.247, 0.7897], ["Pr", 0.6405, 0.4396, 0.7162], ["O", 0.8608, 0.9929, 0.6784], ["O", 0.0831, 0.2701, 0.7508], ["O", 0.3516, 0.2411, 0.8157], ["O", 0.3128, 0.2089, 0.724], ["O", 0.1521, 0.1776, 0.681], ["O", 0.3478, 0.209, 0.6296], ["O", 0.8073, 0.1032, 0.6327], ["O", 0.1952, 0.1207, 0.921], ["O", 0.4708, 0.7846, 0.9189], ["O", 0.8776, 0.2006, 0.9609], ["O", 0.5506, 0.4768, 0.8601], ["Si", 0.1899, 0.4894, 0.9488], ["Si", 0.9527, 0.7097, 0.7568], ["Pr", 0.843, 0.5846, 0.8673], ["O", 0.7286, 0.6622, 0.6812], ["O", 0.0437, 0.6129, 0.8361], ["O", 0.3181, 0.6254, 0.9632], ["Si", 0.595, 0.5885, 0.834], ["O", 0.2417, 0.9428, 0.8851], ["Pr", 0.2802, 0.7854, 0.7543], ["O", 0.0725, 0.7587, 0.7318], ["O", 0.954, 0.0084, 0.96], ["O", 0.5344, 0.6912, 0.8407], ["O", 0.7837, 0.1996, 0.8916], ["O", 0.765, 0.6829, 0.8326], ["O", 0.3405, 0.6788, 0.6362], ["O", 0.5487, 0.1249, 0.8609], ["Pr", 0.4411, 0.5961, 0.8896], ["Si", 0.6603, 0.6544, 0.949], ["O", 0.9793, 0.993, 0.6313], ["O", 0.2837, 0.5346, 0.7369], ["Si", 0.1998, 0.2122, 0.8293], ["O", 0.1919, 0.1122, 0.8565], ["O", 0.8417, 0.4487, 0.6953], ["O", 0.954, 0.2306, 0.7012], ["O", 0.8291, 0.6766, 0.6326], ["Pr", 0.0145, 0.8742, 0.9269], ["O", 0.6229, 0.7784, 0.9642], ["Si", 0.288, 0.1661, 0.6915], ["O", 0.6291, 0.2251, 0.7357], ["Si", 0.2761, 0.2625, 0.9394], ["O", 0.5393, 0.5151, 0.9631], ["O", 0.5041, 0.9479, 0.9626], ["O", 0.8166, 0.697, 0.9613], ["Si", 0.8481, 0.0993, 0.8817], ["O", 0.9449, 0.1644, 0.854], ["O", 0.5482, 0.5479, 0.6347], ["Pr", 0.0172, 0.38, 0.8257], ["O", 0.1274, 0.3461, 0.6335], ["O", 0.5094, 0.2956, 0.7716], ["O", 0.9714, 0.5307, 0.6326], ["O", 0.9045, 0.8259, 0.7631], ["O", 0.1415, 0.489, 0.7819], ["Si", 0.206, 0.4169, 0.762], ["O", 0.05, 0.4846, 0.9624], ["Si", 0.3057, 0.934, 0.6599], ["Si", 0.8787, 0.0797, 0.942], ["O", 0.946, 0.115, 0.91], ["O", 0.4516, 0.263, 0.6781], ["O", 0.759, 0.0524, 0.7525], ["O", 0.1403, 0.5703, 0.6789], ["O", 0.3369, 0.7288, 0.871], ["O", 0.2163, 0.3579, 0.8385], ["Si", 0.6977, 0.2514, 0.8707], ["O", 0.29, 0.7897, 0.8062], ["O", 0.3519, 0.2282, 0.9643], ["O", 0.6987, 0.9686, 0.8068], ["O", 0.9772, 0.8653, 0.8728], ["O", 0.1842, 0.8486, 0.6365], ["Si", 0.8422, 0.984, 0.6441], ["O", 0.5492, 0.5093, 0.8035], ["O", 0.666, 0.6698, 0.9155], ["O", 0.4883, 0.79, 0.7352], ["O", 0.4527, 0.0561, 0.6454], ["O", 0.0767, 0.114, 0.8072], ["O", 0.3329, 0.8273, 0.6786], ["Pr", 0.7473, 0.8538, 0.7322], ["Si", 0.6923, 0.6668, 0.6482], ["Pr", 0.8863, 0.3185, 0.7392], ["O", 0.0518, 0.7194, 0.7847], ["Pr", 0.4135, 0.2304, 0.885], ["O", 0.7002, 0.3471, 0.9615], ["Si", 0.5687, 0.8711, 0.9444], ["Pr", 0.9749, 0.6593, 0.6729], ["O", 0.5726, 0.0875, 0.7844], ["Si", 0.1367, 0.9437, 0.8617], ["Pr", 0.9626, 0.3486, 0.6579]]}, "structure_after_r2scan": {"lattice_angstrom": [[9.567, 5.524, 0.0], [-9.567, 5.524, 0.0], [0.0, 0.0, 47.138]], "sites_fractional": [["Ga", 0.9955, 0.5026, 0.596], ["Ga", 0.1684, 0.8334, 0.5972], ["Ga", 0.0031, 0.001, 0.5933], ["Ga", 0.165, 0.335, 0.5971], ["Ga", 0.3294, 0.662, 0.5975], ["Ga", 0.3313, 0.1742, 0.5924], ["Ga", 0.5039, 0.5048, 0.5972], ["Ga", 0.6675, 0.8316, 0.5938], ["Ga", 0.4983, 0.0037, 0.5928], ["Ga", 0.6657, 0.3381, 0.5956], ["Ga", 0.8358, 0.6678, 0.5942], ["Ga", 0.8333, 0.1624, 0.5943], ["N", 0.1673, 0.6677, 0.5826], ["N", 0.3321, 0.0019, 0.582], ["N", 0.1639, 0.1699, 0.5805], ["N", 0.3362, 0.5016, 0.5827], ["N", 0.4997, 0.8352, 0.5836], ["N", 0.5024, 0.3403, 0.5807], ["N", 0.6687, 0.6691, 0.5808], ["N", 0.8316, 0.9971, 0.5803], ["N", 0.6666, 0.1682, 0.5827], ["N", 0.8292, 0.5, 0.5808], ["N", 0.0051, 0.8337, 0.5817], ["N", 0.9946, 0.3338, 0.5818], ["Ga", 0.1666, 0.6665, 0.541], ["Ga", 0.3319, 0.9996, 0.54], ["Ga", 0.166, 0.168, 0.5398], ["Ga", 0.334, 0.4998, 0.5412], ["Ga", 0.4995, 0.8325, 0.5405], ["Ga", 0.5013, 0.3359, 0.54], ["Ga", 0.6665, 0.666, 0.5399], ["Ga", 0.8332, 0.9996, 0.5395], ["Ga", 0.6675, 0.1679, 0.5402], ["Ga", 0.8329, 0.4998, 0.5401], ["Ga", 0.0009, 0.833, 0.5403], ["Ga", 0.9999, 0.334, 0.5407], ["N", 0.0, 0.5, 0.5265], ["N", 0.1667, 0.8333, 0.5265], ["N", 0.0, 0.0, 0.5265], ["N", 0.1667, 0.3333, 0.5265], ["N", 0.3333, 0.6667, 0.5265], ["N", 0.3333, 0.1667, 0.5265], ["N", 0.5, 0.5, 0.5265], ["N", 0.6667, 0.8333, 0.5265], ["N", 0.5, 0.0, 0.5265], ["N", 0.6667, 0.3333, 0.5265], ["N", 0.8333, 0.6667, 0.5265], ["N", 0.8333, 0.1667, 0.5265], ["Ga", 0.0, 0.5, 0.485], ["Ga", 0.1667, 0.8333, 0.485], ["Ga", 0.0, 0.0, 0.485], ["Ga", 0.1667, 0.3333, 0.485], ["Ga", 0.3333, 0.6667, 0.485], ["Ga", 0.3333, 0.1667, 0.485], ["Ga", 0.5, 0.5, 0.485], ["Ga", 0.6667, 0.8333, 0.485], ["Ga", 0.5, 0.0, 0.485], ["Ga", 0.6667, 0.3333, 0.485], ["Ga", 0.8333, 0.6667, 0.485], ["Ga", 0.8333, 0.1667, 0.485], ["N", 0.1667, 0.6667, 0.4714], ["N", 0.3333, 1.0, 0.4714], ["N", 0.1667, 0.1667, 0.4714], ["N", 0.3333, 0.5, 0.4714], ["N", 0.5, 0.8333, 0.4714], ["N", 0.5, 0.3333, 0.4714], ["N", 0.6667, 0.6667, 0.4714], ["N", 0.8333, 1.0, 0.4714], ["N", 0.6667, 0.1667, 0.4714], ["N", 0.8333, 0.5, 0.4714], ["N", 0.0, 0.8333, 0.4714], ["N", 1.0, 0.3333, 0.4714], ["Ga", 0.1667, 0.6667, 0.4299], ["Ga", 0.3333, 1.0, 0.4299], ["Ga", 0.1667, 0.1667, 0.4299], ["Ga", 0.3333, 0.5, 0.4299], ["Ga", 0.5, 0.8333, 0.4299], ["Ga", 0.5, 0.3333, 0.4299], ["Ga", 0.6667, 0.6667, 0.4299], ["Ga", 0.8333, 1.0, 0.4299], ["Ga", 0.6667, 0.1667, 0.4299], ["Ga", 0.8333, 0.5, 0.4299], ["Ga", 0.0, 0.8333, 0.4299], ["Ga", 1.0, 0.3333, 0.4299], ["N", 0.0, 0.5, 0.4163], ["N", 0.1667, 0.8333, 0.4163], ["N", 0.0, 0.0, 0.4163], ["N", 0.1667, 0.3333, 0.4163], ["N", 0.3333, 0.6667, 0.4163], ["N", 0.3333, 0.1667, 0.4163], ["N", 0.5, 0.5, 0.4163], ["N", 0.6667, 0.8333, 0.4163], ["N", 0.5, 0.0, 0.4163], ["N", 0.6667, 0.3333, 0.4163], ["N", 0.8333, 0.6667, 0.4163], ["N", 0.8333, 0.1667, 0.4163], ["Ga", 0.0, 0.5, 0.3748], ["Ga", 0.1667, 0.8333, 0.3748], ["Ga", 0.0, 0.0, 0.3748], ["Ga", 0.1667, 0.3333, 0.3748], ["Ga", 0.3333, 0.6667, 0.3748], ["Ga", 0.3333, 0.1667, 0.3748], ["Ga", 0.5, 0.5, 0.3748], ["Ga", 0.6667, 0.8333, 0.3748], ["Ga", 0.5, 0.0, 0.3748], ["Ga", 0.6667, 0.3333, 0.3748], ["Ga", 0.8333, 0.6667, 0.3748], ["Ga", 0.8333, 0.1667, 0.3748], ["N", 0.1667, 0.6667, 0.3613], ["N", 0.3333, 1.0, 0.3613], ["N", 0.1667, 0.1667, 0.3613], ["N", 0.3333, 0.5, 0.3613], ["N", 0.5, 0.8333, 0.3613], ["N", 0.5, 0.3333, 0.3613], ["N", 0.6667, 0.6667, 0.3613], ["N", 0.8333, 1.0, 0.3613], ["N", 0.6667, 0.1667, 0.3613], ["N", 0.8333, 0.5, 0.3613], ["N", 0.0, 0.8333, 0.3613], ["N", 1.0, 0.3333, 0.3613], ["H", 0.3333, 1.0, 0.3396], ["H", 0.1667, 0.1667, 0.3396], ["H", 0.3333, 0.5, 0.3396], ["H", 0.5, 0.8333, 0.3396], ["H", 0.6667, 0.6667, 0.3396], ["H", 0.6667, 0.1667, 0.3396], ["H", 0.8333, 0.5, 0.3396], ["H", 0.0, 0.8333, 0.3396], ["H", 1.0, 0.3333, 0.3396], ["Ga", 0.0063, 0.5013, 0.0004], ["Ga", 0.167, 0.8351, 0.9954], ["Ga", 0.9916, 0.9985, 0.9992], ["Ga", 0.1691, 0.3292, 0.0015], ["Ga", 0.3321, 0.6622, 0.0015], ["Ga", 0.3365, 0.1699, 0.0004], ["Ga", 0.5028, 0.4959, 0.0011], ["Ga", 0.6608, 0.8257, 0.0038], ["Ga", 0.5013, 0.9958, 0.0001], ["Ga", 0.6678, 0.3346, 0.9987], ["Ga", 0.8334, 0.6686, 0.9996], ["Ga", 0.8353, 0.1718, 0.9996], ["N", 0.1682, 0.6714, 0.0131], ["N", 0.3341, 0.9997, 0.0116], ["N", 0.1616, 0.1606, 0.0132], ["N", 0.3344, 0.4948, 0.0143], ["N", 0.496, 0.8279, 0.0153], ["N", 0.5039, 0.3321, 0.0148], ["N", 0.6686, 0.6645, 0.0155], ["N", 0.8277, 0.9998, 0.0133], ["N", 0.6674, 0.1658, 0.013], ["N", 0.8394, 0.5039, 0.0126], ["N", 0.0012, 0.8367, 0.0119], ["N", 0.0038, 0.3331, 0.0141], ["Ga", 0.1666, 0.6682, 0.0545], ["Ga", 0.3328, 0.9992, 0.0539], ["Ga", 0.1659, 0.1656, 0.055], ["Ga", 0.3339, 0.4994, 0.0554], ["Ga", 0.499, 0.8328, 0.0559], ["Ga", 0.5011, 0.3333, 0.0553], ["Ga", 0.6672, 0.6657, 0.056], ["Ga", 0.8331, 0.0007, 0.0551], ["Ga", 0.6667, 0.1668, 0.0545], ["Ga", 0.834, 0.5007, 0.0544], ["Ga", 0.0007, 0.8337, 0.054], ["Ga", 0.0005, 0.3335, 0.0553], ["N", 0.0, 0.5, 0.0687], ["N", 0.1667, 0.8333, 0.0687], ["N", 0.0, 0.0, 0.0687], ["N", 0.1667, 0.3333, 0.0687], ["N", 0.3333, 0.6667, 0.0687], ["N", 0.3333, 0.1667, 0.0687], ["N", 0.5, 0.5, 0.0687], ["N", 0.6667, 0.8333, 0.0687], ["N", 0.5, 0.0, 0.0687], ["N", 0.6667, 0.3333, 0.0687], ["N", 0.8333, 0.6667, 0.0687], ["N", 0.8333, 0.1667, 0.0687], ["Ga", 0.0, 0.5, 0.1102], ["Ga", 0.1667, 0.8333, 0.1102], ["Ga", 0.0, 0.0, 0.1102], ["Ga", 0.1667, 0.3333, 0.1102], ["Ga", 0.3333, 0.6667, 0.1102], ["Ga", 0.3333, 0.1667, 0.1102], ["Ga", 0.5, 0.5, 0.1102], ["Ga", 0.6667, 0.8333, 0.1102], ["Ga", 0.5, 0.0, 0.1102], ["Ga", 0.6667, 0.3333, 0.1102], ["Ga", 0.8333, 0.6667, 0.1102], ["Ga", 0.8333, 0.1667, 0.1102], ["N", 0.1667, 0.6667, 0.1238], ["N", 0.3333, 1.0, 0.1238], ["N", 0.1667, 0.1667, 0.1238], ["N", 0.3333, 0.5, 0.1238], ["N", 0.5, 0.8333, 0.1238], ["N", 0.5, 0.3333, 0.1238], ["N", 0.6667, 0.6667, 0.1238], ["N", 0.8333, 1.0, 0.1238], ["N", 0.6667, 0.1667, 0.1238], ["N", 0.8333, 0.5, 0.1238], ["N", 0.0, 0.8333, 0.1238], ["N", 1.0, 0.3333, 0.1238], ["Ga", 0.1667, 0.6667, 0.1653], ["Ga", 0.3333, 1.0, 0.1653], ["Ga", 0.1667, 0.1667, 0.1653], ["Ga", 0.3333, 0.5, 0.1653], ["Ga", 0.5, 0.8333, 0.1653], ["Ga", 0.5, 0.3333, 0.1653], ["Ga", 0.6667, 0.6667, 0.1653], ["Ga", 0.8333, 1.0, 0.1653], ["Ga", 0.6667, 0.1667, 0.1653], ["Ga", 0.8333, 0.5, 0.1653], ["Ga", 0.0, 0.8333, 0.1653], ["Ga", 1.0, 0.3333, 0.1653], ["N", 0.0, 0.5, 0.1789], ["N", 0.1667, 0.8333, 0.1789], ["N", 0.0, 0.0, 0.1789], ["N", 0.1667, 0.3333, 0.1789], ["N", 0.3333, 0.6667, 0.1789], ["N", 0.3333, 0.1667, 0.1789], ["N", 0.5, 0.5, 0.1789], ["N", 0.6667, 0.8333, 0.1789], ["N", 0.5, 0.0, 0.1789], ["N", 0.6667, 0.3333, 0.1789], ["N", 0.8333, 0.6667, 0.1789], ["N", 0.8333, 0.1667, 0.1789], ["Ga", 0.0, 0.5, 0.2204], ["Ga", 0.1667, 0.8333, 0.2204], ["Ga", 0.0, 0.0, 0.2204], ["Ga", 0.1667, 0.3333, 0.2204], ["Ga", 0.3333, 0.6667, 0.2204], ["Ga", 0.3333, 0.1667, 0.2204], ["Ga", 0.5, 0.5, 0.2204], ["Ga", 0.6667, 0.8333, 0.2204], ["Ga", 0.5, 0.0, 0.2204], ["Ga", 0.6667, 0.3333, 0.2204], ["Ga", 0.8333, 0.6667, 0.2204], ["Ga", 0.8333, 0.1667, 0.2204], ["N", 0.1667, 0.6667, 0.234], ["N", 0.3333, 1.0, 0.234], ["N", 0.1667, 0.1667, 0.234], ["N", 0.3333, 0.5, 0.234], ["N", 0.5, 0.8333, 0.234], ["N", 0.5, 0.3333, 0.234], ["N", 0.6667, 0.6667, 0.234], ["N", 0.8333, 1.0, 0.234], ["N", 0.6667, 0.1667, 0.234], ["N", 0.8333, 0.5, 0.234], ["N", 0.0, 0.8333, 0.234], ["N", 1.0, 0.3333, 0.234], ["H", 0.3333, 1.0, 0.2556], ["H", 0.1667, 0.1667, 0.2556], ["H", 0.3333, 0.5, 0.2556], ["H", 0.5, 0.8333, 0.2556], ["H", 0.6667, 0.6667, 0.2556], ["H", 0.6667, 0.1667, 0.2556], ["H", 0.8333, 0.5, 0.2556], ["H", 0.0, 0.8333, 0.2556], ["H", 1.0, 0.3333, 0.2556], ["O", 0.4066, 0.6269, 0.6863], ["O", 0.1422, 0.8659, 0.8324], ["O", 0.8319, 0.4999, 0.753], ["Si", 0.3065, 0.6683, 0.6682], ["O", 0.6676, 0.3514, 0.8914], ["O", 0.1872, 0.5047, 0.9154], ["Si", 0.4767, 0.2189, 0.6462], ["Pr", 0.8303, 0.9042, 0.834], ["O", 0.7064, 0.8308, 0.636], ["Si", 0.4209, 0.6024, 0.7201], ["Si", 0.9981, 0.1062, 0.6979], ["O", 0.1496, 0.8333, 0.9567], ["Pr", 0.2332, 0.7449, 0.9128], ["Pr", 0.1377, 0.0652, 0.7595], ["O", 0.1854, 0.3381, 0.9583], ["O", 0.3105, 0.3582, 0.7726], ["O", 0.7171, 0.9781, 0.932], ["Pr", 0.8454, 0.3884, 0.9292], ["Si", 0.4951, 0.129, 0.7611], ["Si", 0.4219, 0.338, 0.7911], ["O", 0.2501, 0.9998, 0.6827], ["O", 0.7997, 0.3455, 0.847], ["O", 0.3347, 0.0028, 0.7568], ["Pr", 0.4776, 0.8772, 0.8402], ["O", 0.7133, 0.9408, 0.872], ["Si", 0.1266, 0.7309, 0.8144], ["O", 0.9717, 0.6256, 0.9078], ["O", 0.9822, 0.0004, 0.7229], ["O", 0.5449, 0.5683, 0.7259], ["O", 0.3682, 0.3758, 0.9158], ["O", 0.6308, 0.3167, 0.6342], ["Si", 0.7041, 0.0563, 0.7827], ["O", 0.8279, 0.2165, 0.7892], ["Pr", 0.6312, 0.4095, 0.7189], ["O", 0.8594, 0.9917, 0.6785], ["O", 0.0657, 0.2403, 0.7535], ["O", 0.3268, 0.208, 0.8122], ["O", 0.311, 0.1954, 0.7252], ["O", 0.1501, 0.1693, 0.6825], ["O", 0.3446, 0.2079, 0.63], ["O", 0.8166, 0.1126, 0.6334], ["O", 0.189, 0.1198, 0.9211], ["O", 0.4637, 0.7826, 0.9199], ["O", 0.8756, 0.1988, 0.9603], ["O", 0.5091, 0.4517, 0.8607], ["Si", 0.1831, 0.4861, 0.9489], ["Si", 0.9421, 0.6664, 0.7546], ["Pr", 0.8512, 0.5726, 0.8649], ["O", 0.7355, 0.6824, 0.6816], ["O", 0.0326, 0.5924, 0.8328], ["O", 0.3102, 0.6221, 0.9634], ["Si", 0.5728, 0.5666, 0.8351], ["O", 0.2237, 0.932, 0.8883], ["Pr", 0.2716, 0.7606, 0.7544], ["O", 0.0616, 0.7115, 0.7296], ["O", 0.9516, 0.0052, 0.9594], ["O", 0.5262, 0.6818, 0.8413], ["O", 0.7749, 0.1955, 0.892], ["O", 0.7437, 0.6559, 0.8349], ["O", 0.3463, 0.6809, 0.6353], ["O", 0.5376, 0.1168, 0.8614], ["Pr", 0.4351, 0.5959, 0.8905], ["Si", 0.6559, 0.6543, 0.9489], ["O", 0.9825, 0.9968, 0.6315], ["O", 0.2656, 0.4867, 0.731], ["Si", 0.1777, 0.1803, 0.827], ["O", 0.1864, 0.1, 0.8564], ["O", 0.8283, 0.4359, 0.6941], ["O", 0.9573, 0.2259, 0.7023], ["O", 0.8308, 0.6771, 0.6332], ["Pr", 0.0096, 0.8701, 0.9258], ["O", 0.6181, 0.7773, 0.9645], ["Si", 0.2861, 0.1571, 0.6926], ["O", 0.6098, 0.1961, 0.7356], ["Si", 0.271, 0.2611, 0.9394], ["O", 0.5368, 0.5147, 0.9633], ["O", 0.5057, 0.9515, 0.9629], ["O", 0.8136, 0.6992, 0.9609], ["Si", 0.8376, 0.094, 0.8815], ["O", 0.9285, 0.1523, 0.853], ["O", 0.5522, 0.5533, 0.635], ["Pr", 0.9996, 0.3581, 0.8221], ["O", 0.1401, 0.3471, 0.6336], ["O", 0.5016, 0.2772, 0.7718], ["O", 0.9599, 0.5123, 0.6331], ["O", 0.8666, 0.7602, 0.7543], ["O", 0.1341, 0.48, 0.7768], ["Si", 0.1937, 0.3937, 0.7596], ["O", 0.0419, 0.4818, 0.9618], ["Si", 0.307, 0.9293, 0.6598], ["Si", 0.8765, 0.0773, 0.9414], ["O", 0.9408, 0.1126, 0.9092], ["O", 0.4492, 0.2562, 0.6788], ["O", 0.7403, 0.0219, 0.7514], ["O", 0.1451, 0.5746, 0.6776], ["O", 0.329, 0.7252, 0.8715], ["O", 0.1893, 0.3272, 0.832], ["Si", 0.6883, 0.2444, 0.8702], ["O", 0.2838, 0.7704, 0.8054], ["O", 0.3471, 0.2275, 0.9644], ["O", 0.6799, 0.9419, 0.8067], ["O", 0.9671, 0.852, 0.8718], ["O", 0.1839, 0.8413, 0.6369], ["Si", 0.8458, 0.9887, 0.6444], ["O", 0.5288, 0.4853, 0.8048], ["O", 0.6568, 0.6692, 0.9155], ["O", 0.467, 0.7492, 0.7364], ["O", 0.4504, 0.0541, 0.6445], ["O", 0.0501, 0.0633, 0.8079], ["O", 0.3459, 0.8293, 0.6779], ["Pr", 0.7334, 0.8243, 0.7273], ["Si", 0.6959, 0.6736, 0.6485], ["Pr", 0.8715, 0.2945, 0.7408], ["O", 0.0493, 0.7206, 0.7835], ["Pr", 0.4035, 0.2295, 0.8849], ["O", 0.6965, 0.3469, 0.9615], ["Si", 0.5659, 0.8713, 0.9445], ["Pr", 0.9662, 0.6451, 0.6736], ["O", 0.555, 0.0595, 0.7842], ["Si", 0.1295, 0.9317, 0.8623], ["Pr", 0.9797, 0.349, 0.6598]]}, "definitions": "The barrier for holes is the channel's valence edge less the insulator's, and that for electrons is the insulator's conduction edge less the channel's. By our own rule, the glass's valence edge passes over one filled level for every 20 anions, which in oxides usually puts it 0.2 to 0.7 eV under the highest, and with nitrogen can put it further. Its conduction edge passes over up to as many empty levels that are spread over fewer than ten atoms.", "run_times": ["r²SCAN and HSE06 on the channel's crystal in our DFT code (4 atoms): 11 s on 16 vCPUs (Intel Xeon).", "melt, quench and vibrations of the glass with PET-MAD, 6 runs (112 atoms): 1,250 to 3,687 s each on 4 vCPUs (AMD EPYC, Intel Xeon).", "r²SCAN relaxation of the glass in our DFT code, 6 runs (112 atoms): 266 to 708 s each on 16 vCPUs (Intel Xeon).", "levels of the glass in our DFT code, once with HSE06 and twice with dielectric-dependent PBE0, 6 runs (112 atoms): 241 to 460 s each on 16 vCPUs (AMD EPYC, Intel Xeon).", "melt and quench of the insulator on the channel with PET-MAD, 10 runs (289 atoms): 926 to 1,959 s each on 16 vCPUs (AMD EPYC, Intel Xeon).", "r²SCAN relaxation of the stack in our DFT code, 10 runs (379 atoms): 460 to 1,160 s each on 16 vCPUs (AMD EPYC, Intel Xeon)."]}